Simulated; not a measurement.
{"step": "CH3NH* → CH2NH* + H*", "face": "TiN(100)", "about": "Part of a network of reactions for the thermal atomic layer deposition of TiN on itself. The slab was cut from the crystal at rev-vdW-DF2's lattice (a = 4.230 Å), and is 6.4 Å thick, with its lowest 50% of atoms held and N and Ti outermost. In rev-vdW-DF2 it had the lowest surface energy of 6 endings with the film's own formula, of 6 low-index faces that aren't polar, each in its smallest cell. In rev-vdW-DF2's tests of this slab with Cl, CO and an adatom, a finer k-mesh than the energies' moved an energy of adsorption by up to 0.03 eV (1.4%), a wider cell (where the site was the same) by 0.010 eV (0.5%), and more held layers by 0.12 eV (6.2%), where the percentages are of those energies' mean size. Its low work function can bring the program's warning of density in the vacuum, but 7.5 Å more vacuum moved the energies of NH₃, NH₂ and Br by under 0.001 eV (0.1% of their binding). Vibrations are taken on a rigid slab, so by the reduced mass the stretch of a bond to one of its N, other than H's, can be a quarter or more too low.", "method": "Plane-wave PAW DFT in our DFT code. rev-vdW-DF2 made the structures and vibrations, from starts that learned potentials proposed, and r²SCAN+rVV10, optB88-vdW and RPBE are single points on those structures. optB88-vdW is close kin to rev-vdW-DF2, so their agreement shows little, and RPBE has no dispersion, so it binds large fragments too weakly. A star marks what is adsorbed. Each fragment is alone in its cell on a clean face, where a film that grows is crowded and rough. Energies are electronic, with no zero-point energy unless they say so. The slab is Ti48N48, with its lowest 48 atoms held, in a cell of 1.07 nm² by 22.5 Å, with a dipole correction. Its k-mesh is 2×2 shifted for structures and 3×3 for energies, which are extrapolated from a Gaussian smearing of 0.2 eV. Each energy had a search for lower electronic states. rev-vdW-DF2's also tested for a magnet, and the other methods have spin only where it found one. Wavenumbers are with the slab held still, so by the reduced mass the stretch of a bond to one of its atoms is too low, by up to about half where that atom is much the lighter. Reactants and products are each at their lowest found, and apart, from runs that aren't among those timed here. Atoms count as bonded within 1.22 times the sum of their covalent radii plus 0.1 Å, and hollows of different stacking aren't told apart.", "search": "The learned potential PET-MAD began 18 scans and 40 guesses with the bonds half made, and refined the lowest, which it also tried at 24 other places. Another learned potential climbed from 32 copies of the lowest tops. DFT tried 1 of the lowest paths, and a lower one may exist. Moves between sites and conformers are taken to be faster than the step. One calculator jumped between all these structures, which is the likely cause of any warning on its trajectory's energy.", "known_errors": ["Against 15 barriers of small molecules on Ru, Rh, Ir and NiAl, derived from measurements (three are those of functionals that match molecular beams, one of them RPBE), the mean absolute error was 0.41 eV (46% of the mean size) in rev-vdW-DF2, 0.50 (55%) in r²SCAN+rVV10, 0.35 (39%) in optB88-vdW and 0.16 (18%) in RPBE. On average rev-vdW-DF2 put the 7 from the gas 0.56 eV (77%) too low, the 5 splittings on the surface 0.29 eV (31%) too low and the 3 recombinations 0.28 eV (22%) too high. In rev-vdW-DF2, 29 differences between them of over 0.2 eV (0.87 on average) were 58% off, and 86% had the right sign. So rev-vdW-DF2 missed our pass mark (0.2 eV and 25%, with differences under 50% off and 85% right in sign). RPBE met it. Trends between faces are barely tested. No measured case had a halogen, a precursor or a large ligand, or was on Mo or a silicide.", "A random 162 steps were searched again on PET-MAD alone, about three times as hard and from another seed. In rev-vdW-DF2 its top was over 0.1 eV lower (about 14% of a typical barrier) in 24, and that much higher in 11. Only 10 of the lower ones were converged saddles that lead to the products, and those were at most 0.5 eV lower.", "As a test of the program alone, VASP made r²SCAN+rVV10 single points on the same structures for 1099 steps of smaller fragments without spin. Its barriers differed from our DFT code's by a mean 0.004 eV (0.6% of their mean size), and by at most 0.03."], "outcome": "The top is a saddle that was converged on DFT's forces, with a negative curvature along its mode. DFT relaxations from its two sides gave the structures before and after it. Those could stop at 0.05 eV/Å, so either may be a shelf and no true minimum.", "top_above_the_reactants_eV": {"rev-vdW-DF2": 0.99, "r²SCAN+rVV10": 1.07, "optB88-vdW": 0.97, "RPBE": 1.13, "range": "0.16 eV, 15% of their mean size (0.10 eV without RPBE)"}, "reaction_energy_eV": {"rev-vdW-DF2": 1.07, "r²SCAN+rVV10": 1.14, "optB88-vdW": 1.04, "RPBE": 1.12, "range": "0.10 eV, 9% of their mean size (0.10 eV without RPBE)", "signs": "agree"}, "rates": {"about": "By transition-state theory, at kT/h over the highest in free energy of the top and the two sides, with no tunnelling, diffusion or count of equivalent paths. Where two fragments meet, a constant is per site, and is to be multiplied by both coverages. The adsorbate's atoms vibrate harmonically on a rigid slab, with imaginary modes and those under 50 cm⁻¹ raised to that, which understates the entropy of what is loosely bound.", "°C": [200, 300, 400], "forward": {"rev-vdW-DF2_zero_point_change_to_the_top_eV": -0.11, "rev-vdW-DF2_prefactor_over_the_top_at_300_°C_per_s": "6.1e+11", "log10_rate_constant_per_s": {"rev-vdW-DF2": [2.4, 4.1, 5.2], "r²SCAN+rVV10": [1.6, 3.4, 4.6], "optB88-vdW": [2.6, 4.2, 5.4], "RPBE": [0.9, 2.8, 4.2], "range": [1.7, 1.4, 1.2], "range_without_RPBE": [1.0, 0.8, 0.8]}}, "backward": {"rev-vdW-DF2_zero_point_change_to_the_top_eV": 0.01, "rev-vdW-DF2_prefactor_over_the_top_at_300_°C_per_s": "8.9e+11", "log10_rate_constant_per_s": {"rev-vdW-DF2": [12.7, 12.6, 12.5], "r²SCAN+rVV10": [12.6, 12.5, 12.4], "optB88-vdW": [12.6, 12.5, 12.4], "RPBE": [11.8, 11.8, 11.8], "range": [0.9, 0.8, 0.7], "range_without_RPBE": [0.1, 0.1, 0.1]}}}, "in_rev-vdW-DF2": {"apart": {"CH3NH*": "N to 1 Ti", "CH2NH*": "N to 1 Ti", "H*": "H to 1 Ti"}, "along_the_path": {"before": {"eV_against_the_top_on_the_structures_mesh": -0.99, "parting_C1–H2_Å": 1.11, "bonded": "N to 1 Ti"}, "top": {"eV_against_the_top_on_the_structures_mesh": 0.0, "parting_C1–H2_Å": 2.27, "bonded": "H to 1 Ti; N to 1 Ti"}, "after": {"eV_against_the_top_on_the_structures_mesh": -0.01, "parting_C1–H2_Å": 2.79, "bonded": "H to 1 Ti; N to 1 Ti"}}, "at_the_top": {"bonds_to_the_slab_Å": {"H2–Ti(s)": [1.83], "N5–Ti(s)": [2.19]}, "own_bonds_Å": {"C1–H3": 1.1, "C1–H4": 1.09, "C1–N5": 1.29, "N5–H6": 1.03}, "bader_charge_e": -0.56, "bader_charges_e": {"C1": 0.66, "H2": -0.47, "H3": 0.04, "H4": 0.07, "N5": -1.19, "H6": 0.34}, "work_function_eV": {"clean": 3.17, "with_it": 3.09}, "d_band_centre_of_the_bonded_atoms_when_clean_eV": 0.79, "largest_move_of_a_slab_atom_Å": 0.17, "wavenumbers_cm-1": "64i 103 210 232 315 355 527 604 958 983 1047 1259 1335 1406 1568 3007 3130 3367", "structure_Å": "C1 0.00 0.00 2.87; H2 1.49 1.37 1.85; H3 0.44 0.03 3.88; H4 -0.53 0.88 2.52; N5 -0.01 -1.07 2.15; H6 0.48 -1.86 2.58; Ti(s) 1.50 1.42 0.02; Ti(s) -0.19 -1.09 -0.03"}}, "notes": ["In rev-vdW-DF2, r²SCAN+rVV10, optB88-vdW the top lies below the reactants or the products, so the barrier is only the rise to the higher of those."], "run_times": ["a search for a fragment's poses with the learned potential PET-MAD (102 atoms): 128 s on 16 vCPUs (AMD EPYC).", "a search for a step's saddles with the learned potential PET-MAD (102 atoms): 1,025 s on 16 vCPUs (AMD EPYC).", "rev-vdW-DF2 search for a saddle and its ends in our DFT code, with the learned potential PET-MAD choosing the steps (102 atoms): 626 s on 16 vCPUs (Intel Xeon).", "rev-vdW-DF2 relaxation of a slab in our DFT code (96 atoms): 72 s on 16 vCPUs (Intel Xeon).", "rev-vdW-DF2 single point on a slab in our DFT code, with a search for lower electronic states, 3 runs (96 to 102 atoms): 50 to 364 s each on 16 vCPUs (AMD EPYC, Intel Xeon).", "r²SCAN+rVV10 single point on a slab in our DFT code, with a search for lower electronic states, 2 runs (96 to 102 atoms): 131 to 475 s each on 16 vCPUs (AMD EPYC, Intel Xeon).", "optB88-vdW single point on a slab in our DFT code, with a search for lower electronic states, 2 runs (96 to 102 atoms): 51 to 105 s each on 16 vCPUs (AMD EPYC, Intel Xeon).", "RPBE single point on a slab in our DFT code, with a search for lower electronic states, 2 runs (96 to 102 atoms): 36 to 47 s each on 16 vCPUs (AMD EPYC, Intel Xeon).", "searches for saddles and their ends with a learned potential, and not DFT (102 atoms): 13 s on one shared H100.", "rev-vdW-DF2 force constants of an adsorbate by finite differences in our DFT code (102 atoms): 1,132 s on 16 vCPUs (Intel Xeon)."]}